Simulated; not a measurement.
{"material": "amorphous Zn₇₄Sn₁₉Ga₇ oxide", "family": "amorphous oxide semiconductors", "design": {"base": "Zn", "second": "Ga", "second_percent": 7, "third": "Sn", "third_percent": 19, "fourth": null, "fourth_percent": 0}, "nominal_atomic_percent": {"Ga": 3.15, "O": 55.06, "Sn": 8.54, "Zn": 33.26}, "method": "One cell of this glass, which learned potentials quenched from the melt and DFT then relaxed. One cell's values scatter about the glass's. Springs kept the hot anions from pairing. So fast a quench leaves more disorder than a real glass has, and the composition may really crystallise or unmix. VASP then calculated the cells in r²SCAN+rVV10 at one k-point, without spin. A cell counts as relaxed if no force is over 0.15 eV/Å. A learned potential proposes how the ions follow a strain or a field, and directions in which it slides are pinned. That can leave one cell's modulus a fifth too high. The moduli are Voigt's averages, an upper bound. Neighbours are counted within 1.32 times the cation's usual distance to its three nearest anions, and their means are over the cations. The mean bond length averages each kind of bond's median. The formation energy is from the elements' crystals and molecules, whose runs had their own cutoff and k-meshes, with no correction. The electrons' responses are plain r²SCAN's. ε∞ is from our DFT code, by perturbation theory on a 3×3×3 mesh, with the cells as VASP had relaxed them. The ions' part of κ is VASP's, with Born charges from a finite field at one k-point. The spectrum is VASP's, of independent electrons on a 3×3×3 mesh, with the empty bands raised by HSE06's shift. Tauc's line is fitted where α is 30,000 to 200,000 per cm, and no gap is given where it ends well below the cells' lowest transitions. The index is at 633 nm, from our DFT code's ε∞, with that spectrum's dispersion.", "check_against_measurements": {"summary": "Against measurements on dense films and bulk glasses of oxides and oxynitrides, this method's mean error, and its root-mean-square error in a change, were: density 1% low and 5% (45 cases); Young's modulus 18% low and 21% (29 cases); index 1% high and 3% (34 cases); dielectric constant κ 3% low and 37% (76 cases); Tauc gap 13% low and 23% (31 cases, and 1 with no value). Over amorphous materials of all sorts, they were 1% high and 2% for 50 bond lengths, and 1% high and 13% for 53 coordination numbers. No formation energy or thermal conductivity was compared. Those cases had ε∞ from VASP's finite field at one k-point, so the index and κ with our DFT code's ε∞ haven't been compared with measurements.", "properties": {"density": {"bar": "met", "least_change_taken_as_resolved": "12%"}, "Young's modulus": {"bar": "missed, with an error in a change of 21% (23% among films), against a bar of 11% and 64% for predicting no change", "least_change_taken_as_resolved": "26%"}, "refractive index": {"bar": "missed, with an error in a change of 4.1% among films, against a bar of 3.5% and 19% for predicting no change", "least_change_taken_as_resolved": "7%"}, "dielectric constant κ": {"bar": "missed, with an error in a change of 37% (45% among films), against a bar of 15% and 90% for predicting no change", "least_change_taken_as_resolved": "57%"}, "mean bond length": {"bar": "missed, with an error in a change of 2.7% among films, against a bar of 2% and 22% for predicting no change", "least_change_taken_as_resolved": "4%"}, "mean coordination number": {"bar": "missed, with an error in a change of 13% (15% among films), against a bar of 10% and 69% for predicting no change", "least_change_taken_as_resolved": "17%"}}}, "atoms_in_the_cell": {"Ga": 4, "O": 55, "Sn": 8, "Zn": 33}, "density_g_per_cm3": 5.871, "youngs_modulus_gpa": 107.751, "mean_coordination": 4.533, "mean_bond_length_angstrom": 1.997, "formation_energy_ev_per_atom": -1.652, "static_dielectric_constant": 14.242, "refractive_index": 2.117, "bulk_modulus_gpa": 103.701, "shear_modulus_gpa": 40.605, "electronic_dielectric_constant": 4.229, "hse06_gap_between_levels_at_gamma_ev": 2.452, "failures": [], "structure_from_the_learned_potential": {"cubic_cell_side_angstrom": 10.687, "positions_angstrom": {"Ga": [[9.496, 5.426, 4.378], [5.38, 4.71, 9.132], [3.888, 6.533, 3.638], [3.576, 1.94, 9.547]], "O": [[7.233, 7.803, 10.55], [3.518, 0.899, 8.008], [1.886, 3.545, 6.76], [7.221, 6.099, 2.196], [3.695, 9.937, 5.957], [3.1, 7.707, 4.832], [1.396, 4.631, 0.926], [7.039, 1.484, 3.323], [6.556, 9.79, 8.324], [9.659, 6.78, 7.82], [4.227, 2.564, 2.137], [1.726, 8.75, 9.15], [10.295, 7.21, 0.158], [5.429, 10.314, 2.085], [4.395, 8.974, 10.477], [10.059, 3.95, 8.872], [6.957, 3.166, 0.999], [9.368, 9.402, 8.882], [9.286, 4.804, 0.645], [4.102, 8.088, 7.952], [8.004, 4.088, 6.45], [9.339, 1.826, 5.816], [9.898, 2.374, 0.711], [8.974, 9.477, 5.967], [1.932, 6.061, 8.865], [1.317, 0.556, 5.332], [8.094, 6.45, 4.984], [10.357, 5.866, 2.794], [0.019, 10.502, 0.586], [0.104, 5.209, 5.601], [6.638, 7.147, 7.172], [4.824, 6.303, 10.032], [7.855, 8.91, 2.92], [1.142, 8.854, 6.601], [4.924, 4.818, 7.319], [6.3, 4.012, 4.417], [3.637, 2.169, 4.938], [6.27, 9.122, 5.18], [6.473, 1.28, 6.115], [3.821, 3.778, 9.558], [3.116, 4.921, 3.711], [7.145, 4.771, 9.338], [5.338, 6.519, 4.928], [0.527, 8.596, 3.521], [8.277, 1.862, 8.933], [9.969, 0.367, 3.188], [5.16, 1.332, 10.244], [0.471, 0.994, 8.151], [2.426, 7.696, 1.143], [7.539, 0.334, 0.592], [8.952, 3.759, 3.551], [4.889, 7.487, 2.445], [2.233, 1.845, 0.058], [1.073, 2.9, 3.379], [2.633, 10.276, 2.974]], "Sn": [[6.49, 5.348, 6.137], [4.775, 8.162, 6.074], [10.55, 3.86, 2.001], [5.919, 1.498, 1.427], [3.11, 7.483, 9.913], [8.392, 3.432, 10.152], [7.639, 2.526, 5.041], [1.963, 9.398, 4.806]], "Zn": [[5.051, 10.353, 9.329], [2.806, 1.493, 3.364], [8.862, 6.582, 1.333], [7.265, 10.268, 6.566], [0.9, 7.131, 2.055], [0.868, 7.328, 7.732], [2.694, 9.723, 7.767], [9.399, 9.382, 4.037], [10.365, 10.079, 7.262], [7.263, 4.227, 2.563], [4.571, 1.043, 6.135], [9.769, 4.882, 7.214], [7.012, 9.245, 1.175], [6.827, 7.414, 3.682], [10.655, 1.631, 4.443], [6.523, 10.337, 3.734], [6.015, 7.862, 8.922], [3.859, 9.124, 1.747], [2.903, 4.596, 7.9], [8.801, 7.549, 9.391], [4.489, 3.538, 3.928], [1.88, 1.667, 6.84], [9.128, 0.763, 1.548], [0.509, 1.34, 10.115], [5.869, 6.655, 0.929], [8.007, 0.025, 9.367], [0.847, 10.171, 2.22], [0.145, 8.999, 10.191], [1.713, 4.213, 4.945], [0.363, 5.306, 10.048], [8.481, 7.689, 6.519], [2.883, 3.466, 1.013], [9.697, 2.247, 7.679]]}}, "structure_relaxed_by_dft": {"cubic_cell_side_angstrom": 10.646, "positions_angstrom": {"Ga": [[9.471, 5.426, 4.374], [5.36, 4.677, 9.114], [3.865, 6.504, 3.605], [3.536, 1.92, 9.533]], "O": [[7.212, 7.753, 10.523], [3.509, 0.883, 7.983], [1.868, 3.537, 6.738], [7.183, 6.073, 2.216], [3.691, 9.893, 5.932], [3.079, 7.67, 4.806], [1.396, 4.634, 0.916], [7.052, 1.475, 3.294], [6.52, 9.738, 8.274], [9.616, 6.728, 7.798], [4.234, 2.582, 2.123], [1.731, 8.736, 9.135], [10.26, 7.21, 0.177], [5.396, 10.294, 2.093], [4.411, 8.938, 10.428], [10.041, 3.917, 8.842], [6.916, 3.179, 0.975], [9.315, 9.353, 8.802], [9.244, 4.812, 0.641], [4.061, 8.012, 7.922], [7.993, 4.064, 6.434], [9.318, 1.8, 5.806], [9.846, 2.373, 0.72], [8.94, 9.442, 5.924], [1.923, 6.04, 8.83], [1.259, 0.511, 5.371], [8.056, 6.432, 4.981], [10.318, 5.852, 2.78], [10.621, 10.463, 0.582], [0.144, 5.24, 5.591], [6.603, 7.111, 7.163], [4.792, 6.259, 10.014], [7.838, 8.861, 2.877], [1.135, 8.785, 6.565], [4.896, 4.758, 7.298], [6.282, 3.988, 4.414], [3.588, 2.147, 4.911], [6.25, 9.062, 5.143], [6.452, 1.279, 6.081], [3.783, 3.767, 9.567], [3.097, 4.883, 3.649], [7.135, 4.78, 9.276], [5.293, 6.462, 4.926], [0.528, 8.556, 3.492], [8.216, 1.863, 8.89], [9.932, 0.37, 3.188], [5.148, 1.345, 10.196], [0.487, 0.986, 8.145], [2.461, 7.641, 1.156], [7.496, 0.337, 0.579], [8.937, 3.74, 3.559], [4.898, 7.481, 2.448], [2.222, 1.81, 0.125], [1.087, 2.886, 3.354], [2.617, 10.253, 2.96]], "Sn": [[6.471, 5.318, 6.131], [4.755, 8.116, 6.058], [10.517, 3.86, 1.991], [5.899, 1.503, 1.416], [3.1, 7.458, 9.876], [8.362, 3.433, 10.109], [7.637, 2.516, 5.013], [1.955, 9.357, 4.779]], "Zn": [[5.024, 10.336, 9.265], [2.804, 1.524, 3.273], [8.809, 6.59, 1.34], [7.244, 10.228, 6.529], [0.893, 7.124, 2.034], [0.864, 7.266, 7.674], [2.664, 9.678, 7.726], [9.366, 9.325, 4.004], [10.343, 10.059, 7.192], [7.239, 4.206, 2.558], [4.557, 1.037, 6.1], [9.747, 4.845, 7.184], [6.959, 9.211, 1.154], [6.779, 7.4, 3.679], [10.638, 1.635, 4.432], [6.514, 10.294, 3.717], [5.976, 7.83, 8.907], [3.84, 9.101, 1.741], [2.891, 4.586, 7.875], [8.756, 7.496, 9.352], [4.477, 3.522, 3.936], [1.883, 1.661, 6.812], [9.064, 0.767, 1.566], [0.496, 1.345, 10.097], [5.843, 6.608, 0.936], [7.98, 0.02, 9.325], [0.836, 10.15, 2.198], [0.124, 8.985, 10.119], [1.717, 4.202, 4.922], [0.361, 5.305, 10.005], [8.45, 7.671, 6.511], [2.905, 3.504, 0.986], [9.667, 2.222, 7.66]]}}, "run_times": ["r²SCAN response to a field in our DFT code, 4 runs (98 to 100 atoms): 27 to 33 s each on one H100."]}